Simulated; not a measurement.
{"material": "amorphous As₁₁Sb₁₀Se₇₉", "family": "infrared chalcogenide glasses", "design": {"base": "Se", "second": "Sb", "second_percent": 10, "third": "As", "third_percent": 11, "fourth": null, "fourth_percent": 0}, "nominal_atomic_percent": {"As": 11.0, "Sb": 10.0, "Se": 79.0}, "method": "One cell of this glass. A learned potential (a NEP) made a melt of about 100 atoms at 1400 K. The DFT code then cooled it on r²SCAN+rVV10's own forces, from 1200 to 300 K at 14 K/ps under 0.3 GPa, at Γ, with large-core PAW datasets, a cutoff of 300 eV, a smearing of 0.15 eV, steps of 10 fs and a loose convergence of the electrons. It then relaxed the atoms and the volume at 0 K, with its usual datasets. One cell's values scatter about the glass's. The load was chosen to bring six trial glasses near their measured densities when a learned potential cooled them. So fast a quench leaves more disorder than a real glass has, and the composition may really crystallise or unmix. The DFT code calculated the cells in r²SCAN+rVV10 at Γ, without spin. A cell counts as relaxed if no force is over 0.15 eV/Å. A learned potential proposes how the ions follow a strain or a field, and directions in which it slides are pinned. That can leave one cell's modulus a fifth too high. The moduli are Voigt's averages, an upper bound. Neighbours are counted within 0.4 Å of the sum of their covalent radii but not across four-membered rings, and their means are over the atoms. The mean bond length averages each kind of bond's median. The formation energy is from the elements' crystals, in the same build and at the same cutoff but on their own k-meshes, with no correction. The electrons' responses are plain r²SCAN's. ε∞ and the Born charges are by perturbation theory, on a shifted 2×2×2 mesh. The spectrum is the DFT code's, of independent electrons on a 2×2×2 mesh, with the empty bands raised by HSE06's shift. Tauc's line is fitted where α is 100,000 to 400,000 per cm. The index is at 1550 nm, from that spectrum alone. The index leaves out the defects' absorption, below the Tauc gap or under 0.25 eV in r²SCAN. From that cut up to the foot of the range of Tauc's fit, or to 0.2 eV above the cut if that is higher, ε₂ is capped by a curve of Tauc's form, (1 − cut/E)², which is scaled to meet the spectrum there, so that ε₂ falls to zero with no step. That shape is a choice. The cut, and the share of ε₂ that the cap keeps, are the whole glass's. A nearly gapless cell's index can be a fifth from the others'. In plain r²SCAN this cell's gap is 1.31 eV at Γ, but 1.09 eV on the spectrum's mesh, so a gap at Γ overstates its band gap.", "check_against_measurements": "None of these values has been checked against measurements.", "atoms_in_the_cell": {"As": 10, "Sb": 10, "Se": 77}, "density_g_per_cm3": 4.462, "youngs_modulus_gpa": null, "mean_coordination": 2.206, "mean_bond_length_angstrom": 2.448, "formation_energy_ev_per_atom": -0.013, "static_dielectric_constant": 11.378, "refractive_index": 2.793, "tauc_gap_ev": 1.431, "bulk_modulus_gpa": null, "shear_modulus_gpa": null, "electronic_dielectric_constant": 7.899, "hse06_gap_between_levels_at_gamma_ev": 1.803, "failures": [], "structure_relaxed_by_dft": {"cubic_cell_side_angstrom": 14.414, "positions_angstrom": {"As": [[5.443, 2.271, 0.794], [10.974, 2.665, 9.584], [0.678, 11.704, 4.24], [3.958, 5.289, 11.168], [2.642, 12.992, 7.656], [13.473, 13.56, 8.215], [6.803, 11.917, 2.527], [10.549, 12.889, 3.211], [8.714, 11.719, 9.87], [1.044, 11.354, 11.729]], "Sb": [[2.996, 8.395, 9.719], [14.362, 9.221, 2.042], [6.188, 6.887, 8.624], [6.445, 13.67, 13.861], [9.235, 9.457, 12.942], [2.929, 11.379, 0.291], [8.892, 4.165, 2.847], [7.775, 1.466, 10.286], [8.068, 1.848, 5.496], [13.961, 5.115, 10.565]], "Se": [[2.14, 13.161, 12.882], [11.601, 3.739, 7.448], [3.642, 6.945, 4.677], [5.385, 7.563, 0.441], [6.444, 2.862, 8.537], [1.214, 0.386, 3.376], [0.829, 0.028, 6.923], [9.081, 1.598, 3.1], [5.68, 3.348, 2.983], [11.039, 10.588, 2.531], [0.82, 8.129, 8.238], [14.353, 1.925, 10.417], [12.25, 11.909, 13.244], [5.814, 6.856, 11.242], [10.673, 6.54, 0.216], [3.618, 0.869, 10.059], [11.406, 13.382, 11.73], [14.389, 11.79, 1.843], [9.822, 0.627, 8.882], [6.485, 13.024, 9.495], [8.13, 4.425, 5.326], [11.964, 6.42, 3.275], [5.11, 3.423, 12.162], [2.99, 10.914, 10.357], [6.548, 6.973, 2.378], [8.271, 12.236, 0.62], [11.574, 7.324, 8.406], [11.72, 6.512, 10.578], [13.641, 0.652, 14.007], [2.565, 5.787, 13.095], [13.226, 6.406, 5.237], [0.701, 2.384, 0.27], [12.091, 4.972, 13.582], [7.097, 13.29, 7.244], [11.408, 10.673, 9.797], [11.47, 4.119, 3.132], [7.556, 1.601, 14.281], [11.717, 1.482, 0.628], [11.952, 9.755, 11.812], [2.971, 10.878, 3.835], [1.554, 10.965, 6.928], [14.123, 9.555, 4.624], [14.248, 13.965, 10.492], [14.037, 1.945, 4.0], [9.047, 12.874, 11.97], [4.962, 9.116, 8.151], [4.421, 1.7, 8.022], [11.029, 10.933, 6.61], [0.82, 5.436, 4.486], [5.213, 13.647, 1.772], [5.604, 11.958, 6.014], [5.604, 8.15, 4.191], [2.352, 1.311, 1.467], [5.633, 4.478, 14.234], [10.271, 5.642, 7.346], [9.112, 9.298, 2.805], [0.588, 5.794, 8.314], [9.446, 8.298, 4.945], [8.93, 6.874, 13.062], [5.016, 10.667, 13.07], [5.567, 1.661, 4.59], [0.745, 3.348, 5.523], [2.561, 9.046, 2.344], [3.787, 13.376, 5.543], [4.415, 5.073, 5.834], [8.357, 12.8, 4.174], [6.507, 9.675, 0.167], [4.041, 5.476, 8.128], [14.043, 11.169, 8.348], [0.726, 6.872, 12.071], [1.376, 9.69, 13.486], [10.835, 2.973, 13.45], [7.915, 9.595, 10.739], [11.24, 13.045, 5.567], [9.03, 3.832, 10.293], [2.162, 2.291, 11.236], [8.864, 9.991, 6.46]]}}, "notes_on_the_results": {"why_null": "Values of youngs_modulus_gpa, bulk_modulus_gpa and shear_modulus_gpa that aren't known to be sound are left out."}, "run_times": ["melt and quench on a learned NEP in LAMMPS, and an anneal on PET-MAD-S 1.6, of which only 4 hot melts are used here, 6 runs (97 to 103 atoms): 738 to 818 s each on 4 vCPUs (Intel Xeon).", "r²SCAN+rVV10 dynamics in the DFT code, for one of a quench's four stages, 16 runs (97 to 103 atoms): 183 to 338 s each on one H100.", "r²SCAN+rVV10 relaxation, 4 runs (97 to 103 atoms): 164 to 441 s each on 8 vCPUs (AMD EPYC, Intel Xeon).", "r²SCAN optical spectrum and HSE06 levels in the DFT code, 4 runs (97 to 103 atoms): 192 to 258 s each on 16 vCPUs (AMD EPYC).", "r²SCAN+rVV10 elastic constants in the DFT code, with the ions' moves proposed by the learned potential PET-MAD-S 1.6, 4 runs (97 to 103 atoms): 162 to 627 s each on 16 vCPUs (AMD EPYC, Intel Xeon).", "r²SCAN response to a field in the DFT code, 4 runs (97 to 103 atoms): 21 to 25 s each on one H100.", "r²SCAN+rVV10 force constants in the DFT code, along moves proposed by the learned potential PET-MAD-S 1.6, 4 runs (97 to 103 atoms): 165 to 867 s each on 16 vCPUs (AMD EPYC, Intel Xeon)."]}